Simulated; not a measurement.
{"formula": "ZnInAsTe", "space_group": "R3m", "property": "effective masses", "method": {"name": "r²SCAN+rVV10 without spin–orbit coupling or phonons, as the bare bands' conductivity masses, averaged over each edge's carriers at 300 K", "program": "The DFT code and BoltzTraP2 26.3.1", "known_error": "In our tests against HSE06 with spin–orbit coupling, r²SCAN's mean masses were 8% off for the electrons of 12 semiconductors and 13% off for the holes of nine, which were mostly too light."}, "notes": ["A carrier's mass is the harmonic mean over directions.", "The distance to the next band is the least at one k-point, among the states within 0.1 eV of the edge.", "Spin–orbit coupling on its heavy atoms can change the masses markedly.", "Spin–orbit coupling splits a degenerate valence top, and can make the holes' density-of-states mass lighter.", "The remaining notes are on the crystal's structure and ground state.", "Without spin–orbit coupling, a narrow gap in r²SCAN+rVV10 of a compound of Sb, Te, Hg or Tl can be too wide as well as too narrow.", "With spin–orbit coupling a gap in r²SCAN+rVV10 is usually too narrow, so it needn't be nearer the real one than the gap without."], "values": {"electron_mass_mₑ": 0.063, "electron_masses_by_direction_mₑ": {"in the ab plane": 0.058, "along c": 0.075}, "electron_density_of_states_mass_mₑ": 0.058, "effective_density_of_conduction_states_at_300_K_per_cm3": 3.5e+17, "conduction_bottom_at": "Γ", "distance_to_the_next_conduction_band_eV": 1.36, "hole_mass_mₑ": 0.48, "hole_masses_by_direction_mₑ": {"in the ab plane": 0.48, "along c": 0.47}, "hole_density_of_states_mass_mₑ": 1.4, "effective_density_of_valence_states_at_300_K_per_cm3": 4.3e+19, "valence_top_at": "Γ", "distance_to_the_next_valence_band_eV": 0.0}, "structure": {"cell": {"a": 4.302, "c": 21.1}, "sites": [["Zn", "3a", 0, 0, 0], ["In", "3a", 0, 0, 0.4875], ["As", "3a", 0, 0, 0.1148], ["Te", "3a", 0, 0, 0.6226]], "relaxed_in": "r²SCAN+rVV10", "starting_structure": "a calculated one, made by putting other elements into a structure from the Materials Project or the Crystallography Open Database and relaxing it with the learned potential PET-OMat"}, "ground_state": {"method": "r²SCAN+rVV10", "program": "dft", "energy_above_hull_meV_per_atom": 10, "magnetic_order": "none"}, "notes_on_the_results": {"notes": ["Two bands meet at the valence top."]}, "run_times": {"this_property": ["r²SCAN+rVV10 single point with band energies, 6 runs (4 atoms, 196 k-points): from 13 s (bands at 174 k-points) to 38 s (bands at 320 k-points) on 4 vCPUs, summing to 2.0 min.", "BoltzTraP2, band interpolation and Boltzmann transport (4 atoms, 4 bands, 709 irreducible k-points): 25 s on 4 vCPUs (AMD EPYC).", "Together these used 9.8 vCPU-minutes."]}}